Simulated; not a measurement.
{"formula": "Ce6NbO12", "space_group": "R-3", "property": "electric field gradients and quadrupole couplings", "method": {"name": "r²SCAN+U (U = 1 eV on Ce)", "program": "dft", "known_error": "In our tests on 74 crystals, none a known magnet or with a U, 83 quadrupole couplings lay typically 10% from the measured ones, but small ones can be far off, and in four salts with nearly degenerate d orbitals Fe's Mössbauer splittings were mostly 1.6 to 3 times too large."}, "notes": ["The gradients are for atoms at rest. Vzz is the tensor's principal value of largest size. A coupling is the size of eQVzz/h, for the isotope's tabulated quadrupole moment Q (Stone, IAEA, INDC(NDS)-0833, 2021). A site's number counts its element's sites in the structure's order.", "Spin–orbit coupling is left out, which can move the gradients at and beside Ce. In our tests it moved some heavy elements' by next to nothing, and Bi's in Bi₂Se₃ by over half.", "The gradients are those of the magnetic state, whose order, uneven filling of the orbitals or slight distortion can give a site a gradient or an asymmetry that the structure's symmetry forbids. Where it makes a site's atoms differ, the largest is given. An NQR line leaves out the hyperfine field of that order, which would split it.", "The remaining notes are on the crystal's structure and ground state.", "r²SCAN+U can choose the wrong magnetic order, or give one to a crystal that really has none."], "caution": "Some of these results are doubtful; see the notes after them.", "structure": {"cell": {"a": 10.164, "c": 9.72}, "sites": [["Ce", "18f", 0.0485, 0.2569, 0.6524], ["Nb", "3a", 0, 0, 0], ["O", "18f", 0.0357, 0.2251, 0.402], ["O", "18f", 0.0398, 0.1862, 0.8919]], "relaxed_in": "r²SCAN+U (U = 1 eV on Ce)", "starting_structure": "a calculated one from the Alexandria database"}, "values": {"sites": {"Ce": {"Vzz_1e21_V_per_m2": null}, "Nb": {"Vzz_1e21_V_per_m2": 8.3, "asymmetry": 0.0, "Vzz_axis": "along c", "isotope": "93Nb", "quadrupole_coupling_size_MHz": 64.2, "highest_NQR_line_MHz": 10.7}, "O1": {"Vzz_1e21_V_per_m2": 1.75, "asymmetry": 0.79, "isotope": "17O", "quadrupole_coupling_size_MHz": 1.08, "highest_NQR_line_MHz": 0.296}, "O2": {"Vzz_1e21_V_per_m2": 1.17, "asymmetry": 0.42, "isotope": "17O", "quadrupole_coupling_size_MHz": 0.725, "highest_NQR_line_MHz": 0.211}}}, "ground_state": {"method": "r²SCAN+U", "program": "dft", "energy_above_hull_meV_per_atom": 0, "magnetic_order": "ferromagnetic", "kind_of_order_is_decided_in_this_method": false}, "notes_on_the_results": {"notes": ["In 10²¹ V/m², Vzz comes out as −16.0 (asymmetry 0.55) at Ce. That isn't given as a value, since the f shell may be partly filled, and this calculation can't be relied on for which of its orbitals are filled.", "By Löwdin's projections, Nb's d orbitals hold 3.02 electrons, and dxy + dx²−y² − (dxz + dyz)/2 − dz² is +0.03, with z along the axis of Vzz. These counts move charge from anions to cations, so they compare only between sites with like neighbours, and to about 0.03 electron. A positive imbalance makes Vzz more positive, but uneven p orbitals, which aren't counted, often outweigh it.", "At O1 and O2, a coarser mesh of k-points may change the gradient by up to a quarter, or by 0.04 × 10²¹ V/m² where it is small.", "The remaining notes are on the crystal's structure and ground state.", "One compound that might be among its lowest competing phases, Ce₁₆O₂₇ (from the Materials Project, space group P1, with 86 atoms in its primitive cell), went uncalculated, so the energy above the hull may be too low.", "The magnetic order is undecided, since the lowest states are too close to rank with confidence.", "The electrons with a U may settle in several states, and this is the lowest that a search found in this cell.", "The ground state's Fermi level lies less than 0.1 eV below a gap of about 1.2 eV, with 1 hole between them for every 19 atoms.", "The crystal comes out as a metal with its U, which suits insulators: a U favours moments, and an order of charges or orbitals that would open a gap can be missed."]}, "run_times": {"this_property": ["r²SCAN+U single point with electric field gradients, 2 runs (19 atoms, spin-polarised): 67 s (320 k-points) and 5.3 min (800 k-points) on 16 vCPUs.", "r²SCAN+U single point (19 atoms, 432 k-points, spin-polarised): 81 s on 16 vCPUs (AMD EPYC).", "Together these used 2.1 vCPU-hours."]}}